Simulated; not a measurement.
{"formula": "Ca2PdCu3Sn4", "space_group": "P-4m2", "property": "Mössbauer parameters", "of": {"nucleus": "119Sn"}, "method": {"name": "r²SCAN", "program": "dft", "known_error": "In our tests its isomer shifts missed 27 measured ones by 0.12 mm/s on average, and its splittings were typically a quarter off, and too large for tin(II)."}, "notes": ["The parameters are for atoms at rest. Velocities are for the γ ray of 23.87 keV. The splitting has the sign of eQVzz, for the excited level's tabulated quadrupole moment Q of −132 mb (Stone, IAEA, INDC(NDS)-0833, 2021). A site's number counts its element's sites in the structure's order.", "The isomer shift is against CaSnO₃ or SnO₂, from the density at the nucleus by a straight line that is fitted to the measured shifts of 27 sites. How well it ranks similar crystals hasn't been tested.", "Spin–orbit coupling is left out, which can move the gradients at and beside Sn. In our tests it moved some heavy elements' by next to nothing, and Bi's in Bi₂Se₃ by over half."], "structure": {"cell": {"a": 4.481, "c": 10.666}, "sites": [["Ca", "2g", 0, 0.5, 0.2396], ["Pd", "1a", 0, 0, 0], ["Cu", "1b", 0.5, 0.5, 0], ["Cu", "2g", 0, 0.5, 0.6343], ["Sn", "1c", 0.5, 0.5, 0.5], ["Sn", "1d", 0, 0, 0.5], ["Sn", "2g", 0, 0.5, 0.8715]], "relaxed_in": "r²SCAN", "starting_structure": "a calculated one from the Alexandria database"}, "values": {"sites": {"Sn1": {"isomer_shift_mm_per_s": 2.02, "quadrupole_splitting_mm_per_s": 1.11, "Vzz_1e21_V_per_m2": -13.4, "asymmetry": 0, "Vzz_axis": "along c"}, "Sn2": {"isomer_shift_mm_per_s": 2.02, "quadrupole_splitting_mm_per_s": 1.09, "Vzz_1e21_V_per_m2": -13.1, "asymmetry": 0, "Vzz_axis": "along c"}, "Sn3": {"isomer_shift_mm_per_s": 1.77, "quadrupole_splitting_mm_per_s": 0.09, "Vzz_1e21_V_per_m2": -1.07, "asymmetry": 0.35, "Vzz_axis": "at right angles to c"}}, "mean_isomer_shift_mm_per_s": 1.89}, "ground_state": {"method": "r²SCAN", "program": "dft", "energy_above_hull_meV_per_atom": 47, "magnetic_order": "none"}, "notes_on_the_results": {"notes": ["At Sn3, a coarser mesh of k-points changes the quadrupole splitting by 0.01 mm/s.", "By Löwdin's projections, Sn1's valence shell holds 1.51 s and 3.01 p electrons, of which the p orbital along the axis of Vzz holds 1.19 electrons, and the two across it 0.91 each on average; Sn2's valence shell holds 1.52 s and 3.02 p electrons, of which the p orbital along the axis of Vzz holds 1.19 electrons, and the two across it 0.91 each on average; Sn3's valence shell holds 1.47 s and 3.23 p electrons, of which the p orbital along the axis of Vzz holds 1.06 electrons, and the two across it 1.09 each on average. These counts move charge from anions to cations, so they compare only between sites with like neighbours, and to about 0.03 electron. In our tests such counts followed large changes of a gradient, but not always those of about 10%. In a few test crystals an s electron was worth about +3.6 mm/s of shift, and a p electron −0.4."]}, "run_times": {"this_property": ["r²SCAN single point with electric field gradients (10 atoms, 1,960 k-points): 30 s on 16 vCPUs (AMD EPYC).", "r²SCAN single point with electric field gradients (10 atoms, 864 k-points): 53 s on 4 vCPUs (AMD EPYC).", "r²SCAN single point (10 atoms, 384 k-points): 47 s on 4 vCPUs (AMD EPYC).", "Together these used 15 vCPU-minutes."]}}